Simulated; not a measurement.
{"formula": "BaSrSbI", "space_group": "R3m", "property": "band gap", "method": {"name": "HSE06, without phonons or spin–orbit coupling, but for the values that name the coupling", "program": "dft", "known_error": "In our tests on 150 semiconductors to which it gave 1 to 4 eV, HSE06 missed the measured gap by 0.3 eV on average, and was up to about 1 eV too narrow in ionic ones."}, "notes": ["The change that spin–orbit coupling makes to the gap is from HSE06 made self-consistent with it.", "In our tests on 16 gaps under 4 eV, HSE06 with the coupling was 0.2 eV narrower than measured on average, and it can be 1 eV narrower in an ionic crystal.", "Coordinates of k are in the reciprocal axes of the conventional cell."], "structure": {"cell": {"a": 4.845, "c": 25.115}, "sites": [["Ba", "3a", 0, 0, 0], ["Sr", "3a", 0, 0, 0.1921], ["Sb", "3a", 0, 0, 0.5915], ["I", "3a", 0, 0, 0.7692]], "relaxed_in": "r²SCAN+rVV10", "starting_structure": "a calculated one from the Alexandria database"}, "values": {"band_gap_eV": 1.79, "gap_type": "indirect", "valence_top_at": "zone-boundary point k = (0, 0, 1.5)", "conduction_bottom_at": "zone-boundary point k = (0, 0.5, 1)", "least_direct_gap_eV": 1.93, "least_direct_gap_at": "zone-boundary point k = (0, 0.5, 1)", "band_gap_with_spin_orbit_eV": 1.61, "least_direct_gap_with_spin_orbit_eV": 1.88}, "ground_state": {"method": "r²SCAN+rVV10", "program": "dft", "energy_above_hull_meV_per_atom": 47, "band_gap_eV": 1.46, "band_gap_with_spin_orbit_eV": 1.3, "magnetic_order": "none"}, "run_times": {"this_property": ["HSE06 single point with band energies, 2 runs (4 atoms, bands at 2 k-points): 6 s (25 k-points) and 12 s (108 k-points) on 16 vCPUs (AMD EPYC).", "HSE06+SOC single point with band energies (4 atoms, 25 k-points, bands at 2 k-points): 72 s on 16 vCPUs (Intel Xeon).", "Together these used 24 vCPU-minutes."]}}